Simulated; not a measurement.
{"series": "Loss of an alkene from X in MoX6, in the gas", "what_changes": "the ligand X", "about": "These values are gathered from the members' own records, and the series may have further members that aren't given here. A pair of members is compared in the methods that have both. The methods disagree on it if two put it in opposite orders, each by more than any stated margin, and it's otherwise too close to tell if one is within that margin. Signs are counted likewise. A percentage is null where the mean size is within the margin. Agreement between methods doesn't show that they're right.", "quantities": [{"quantity": "the reaction's enthalpy at 298 K, in kJ/mol", "methods_and_checks": ["Single points, in Gaussian bases, on PBE0-D3(BJ) structures, with shared vibrational and spin–orbit terms. CCSD(T) is in a triple-zeta basis, with MP2's correction to quadruple zeta. A member may never have been made. The check that follows covers only the members that are marked as within it. On 16 measured enthalpies of reductive elimination (of H2, CH4, SiH4 or a halogen, mostly from groups 13 and 14), ωB97M-V is off by a mean of 11 kJ/mol (3.7%), and passes the marks that were set beforehand."], "members": [{"member": "Mo(NEtMe)6 (X = NEtMe, ethylmethylamido)", "note": "The barrier by ωB97M(2) lies 40 kJ/mol outside the range of ωB97M-V, PBE0-D3(BJ) and r²SCAN-D4. Either side may be wrong, as where one determinant describes a species badly. Its own record has more doubts.", "ωB97M-V": 67.1, "PBE0-D3(BJ)": 77.8, "r²SCAN-D4": 70.6, "ωB97M(2)": 73.8}, {"member": "Mo(NEt2)6 (X = NEt2, diethylamido)", "note": "The DFT code warned of the saddle in ωB97M-V (changed spin), so that method's value is less sure. Its own record has more doubts.", "ωB97M-V": 41.3, "PBE0-D3(BJ)": 55.8, "r²SCAN-D4": 45.9, "ωB97M(2)": 52.7}, {"member": "Mo(OEt)6 (X = OEt, ethoxo)", "ωB97M-V": 75.1, "PBE0-D3(BJ)": 85.1, "r²SCAN-D4": 82.8, "ωB97M(2)": 79.6}, {"member": "Mo(OiPr)6 (X = OiPr, isopropoxo)", "ωB97M-V": 75.0, "PBE0-D3(BJ)": 82.3, "r²SCAN-D4": 77.2, "ωB97M(2)": 78.4}, {"member": "Mo(OtBu)6 (X = OtBu, tert-butoxo)", "ωB97M-V": 59.2, "PBE0-D3(BJ)": 61.3, "r²SCAN-D4": 55.5, "ωB97M(2)": 59.9}], "agreement": {"margin": 4.0, "all methods": {"on_each_member's_sign": {"agree": 5, "disagree": 0}, "on_each_pair's_order": {"agree": 9, "disagree": 0, "too_close_to_tell": 1}}, "PBE0-D3(BJ) against ωB97M-V": {"on_each_member's_sign": {"agree": 5, "disagree": 0}, "on_each_pair's_order": {"agree": 9, "disagree": 0, "too_close_to_tell": 1}, "mean_difference": 8.92, "mean_absolute_difference_as_percent_of_the_mean_size": 14.0, "mean_absolute_difference_in_changes_between_members_as_percent_of_their_mean_size": 33.8}, "r²SCAN-D4 against ωB97M-V": {"on_each_member's_sign": {"agree": 5, "disagree": 0}, "on_each_pair's_order": {"agree": 9, "disagree": 0, "too_close_to_tell": 1}, "mean_difference": 2.86, "mean_absolute_difference_as_percent_of_the_mean_size": 6.8, "mean_absolute_difference_in_changes_between_members_as_percent_of_their_mean_size": 30.2}, "ωB97M(2) against ωB97M-V": {"on_each_member's_sign": {"agree": 5, "disagree": 0}, "on_each_pair's_order": {"agree": 9, "disagree": 0, "too_close_to_tell": 1}, "mean_difference": 5.34, "mean_absolute_difference_as_percent_of_the_mean_size": 8.4, "mean_absolute_difference_in_changes_between_members_as_percent_of_their_mean_size": 29.6}}}, {"quantity": "the saddle point's enthalpy over the separate reactants at 298 K, in kJ/mol", "methods_and_checks": ["Single points, in Gaussian bases, on PBE0-D3(BJ) structures, with shared vibrational and spin–orbit terms. CCSD(T) is in a triple-zeta basis, with MP2's correction to quadruple zeta. A member may never have been made. The check that follows covers only the members that are marked as within it. A check on 9 measured activation energies (of β-hydride elimination from alkyls of B, Al and Ga, and of the decay of SiH4, Si2H6 and GeH4) missed its marks, as only 5 gave a saddle in PBE0. With ωB97M-V added for such saddles, 9 of the same cases give one, and ωB97M-V is off by a mean of 10 kJ/mol (6.3%), and most on Si2H6, whose saddle lies under its products. Its changes between like molecules are 83% off, and too few are clear for a verdict."], "members": [{"member": "Mo(NEtMe)6 (X = NEtMe, ethylmethylamido)", "note": "The barrier by ωB97M(2) lies 40 kJ/mol outside the range of ωB97M-V, PBE0-D3(BJ) and r²SCAN-D4. Either side may be wrong, as where one determinant describes a species badly. In ωB97M-V, the saddle is a mixture of spins (⟨S²⟩ is 0.86, against 0.00 for a pure singlet), and its energy isn't corrected for that. The DFT code warned of the saddle in r²SCAN-D4 (changed spin), so that method's value is less sure.", "ωB97M-V": 262.9, "PBE0-D3(BJ)": 251.9, "r²SCAN-D4": 242.7, "ωB97M(2)": 302.5}, {"member": "Mo(NEt2)6 (X = NEt2, diethylamido)", "note": "The DFT code warned of the saddle in ωB97M-V (changed spin), so that method's value is less sure. The DFT code warned of the saddle in ωB97M(2) (changed spin), so that method's value is less sure. The DFT code warned of the saddle in r²SCAN-D4 (changed spin), so that method's value is less sure. Its own record has more doubts.", "ωB97M-V": 264.6, "PBE0-D3(BJ)": 260.1, "r²SCAN-D4": 248.1, "ωB97M(2)": 268.6}, {"member": "Mo(OEt)6 (X = OEt, ethoxo)", "ωB97M-V": 250.8, "PBE0-D3(BJ)": 251.1, "r²SCAN-D4": 239.1, "ωB97M(2)": 246.6}, {"member": "Mo(OiPr)6 (X = OiPr, isopropoxo)", "ωB97M-V": 222.4, "PBE0-D3(BJ)": 225.8, "r²SCAN-D4": 215.3, "ωB97M(2)": 219.1}, {"member": "Mo(OtBu)6 (X = OtBu, tert-butoxo)", "ωB97M-V": 183.9, "PBE0-D3(BJ)": 187.5, "r²SCAN-D4": 174.8, "ωB97M(2)": 180.6}], "agreement": {"margin": 4.0, "all methods": {"on_each_member's_sign": {"agree": 5, "disagree": 0}, "on_each_pair's_order": {"agree": 8, "disagree": 1, "too_close_to_tell": 1}}, "PBE0-D3(BJ) against ωB97M-V": {"on_each_member's_sign": {"agree": 5, "disagree": 0}, "on_each_pair's_order": {"agree": 8, "disagree": 0, "too_close_to_tell": 2}, "mean_difference": -1.64, "mean_absolute_difference_as_percent_of_the_mean_size": 1.9, "mean_absolute_difference_in_changes_between_members_as_percent_of_their_mean_size": 18.4}, "r²SCAN-D4 against ωB97M-V": {"on_each_member's_sign": {"agree": 5, "disagree": 0}, "on_each_pair's_order": {"agree": 8, "disagree": 0, "too_close_to_tell": 2}, "mean_difference": -12.9, "mean_absolute_difference_as_percent_of_the_mean_size": 5.5, "mean_absolute_difference_in_changes_between_members_as_percent_of_their_mean_size": 16.6}, "ωB97M(2) against ωB97M-V": {"on_each_member's_sign": {"agree": 5, "disagree": 0}, "on_each_pair's_order": {"agree": 9, "disagree": 0, "too_close_to_tell": 1}, "mean_difference": 6.56, "mean_absolute_difference_as_percent_of_the_mean_size": 4.6, "mean_absolute_difference_in_changes_between_members_as_percent_of_their_mean_size": 47.0}}}]}